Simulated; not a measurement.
{"property": "binding of a point defect to a dislocation", "host": "BN", "host_structure": "zinc-blende", "dislocation": "perfect screw dislocation", "burgers_vector": "1/2⟨110⟩, 2.55 Å long", "line": "⟨110⟩", "form": "another bonding, which relaxed from the start 'shuffle set, in the middle of a six-membered ring' (rings as seen along the line)", "defect": "Mn in place of B", "series": ["Substitutes for B, and its vacancy, at the perfect screw dislocation (glide set) in c-BN, by defect", "Mn in place of B at the dislocations of c-BN, by dislocation"], "definition": "The defect's energy in the perfect crystal less that at its best place found at the core, each over the same cell without it, so that a positive value means attraction. The defect is defined by the atoms added and removed, and may take any shape. The main value has the Fermi level at the middle of each method's own gap, and on each side the charge that HSE06 makes stable there, among those found. The cores' own bands keep their filling.", "cell": "A periodic cell of 576 atoms, 10.2 Å long along the line, has two straight dislocations of opposite sign. Each lies 13 Å from the nearest other, and the cell was strained to cancel its mean stress, except along the line. They were begun undissociated, and the cell is too small for widely split partials. One dislocation takes the defect.", "method": "Plane-wave PAW DFT in our DFT code, at 0 K, with no vibrations or spin–orbit coupling. Every run has a cutoff of 330 eV (the middle of its fade, and below the program's default for many elements) and Gaussian smearing of 0.01 eV. r²SCAN relaxed the structures, at its own lattice. The values in HSE06 and a dielectric-dependent r²SCAN hybrid (22.4% exact exchange, which is 1/ε∞ in r²SCAN) are single points on those. Each supercell's energy follows our DFT code's search for lower electronic states, magnetic ones included. The reference is a perfect supercell of 576 atoms with the same length along the line. Forces are under 0.02 eV/Å, at the k-point (¼, ¼, ¼). Charged cells have Kumagai and Oba's correction, with r²SCAN's static permittivity (a mean of 6.9), and the two cells are aligned by the potential at the atoms farthest from the cores. A charge counts only where our own test finds its carriers bound to the defect, and not spread through the cell or along a core. A carrier that only a hybrid's own relaxation would trap is missed.", "search": "At the core the learned potential PET-OMat made 53 relaxations, from unlike sites and from random leaps. At each charge of the main search another learned potential relaxed 29 starts. DFT relaxed 10 structures: the lowest of those and some sites picked for their strain or bonding, and at other charges its own lowest. The perfect crystal was searched likewise, with 5 in DFT.", "known_errors": "This kind of calculation missed its small check against measurements. In Si, r²SCAN binds neutral O 44% and neutral B 90% more strongly than measured, and neutral Au 53% more weakly, though measurements average over sites. A weaker check of sites, mostly against images of nitride alloys, passed with 9 of 10: in eight cases in GaN, AlN and diamond (four from one experiment) r²SCAN puts the solute on the observed side of the core, as its size alone would, and in GaN it picks the dislocation that gathers more Al, but not the one that gathers more Mg. Binding energies in other hosts, and the charge levels, are unchecked. In 15 repeats, a cell with 1.8 times the atoms changed r²SCAN's binding by 0.025 eV (3%) on average, and by up to 0.08 eV (20%) for a charged dopant in GaAs. In 5, a longer line changed it by 0.016 eV (1%) on average. In 29 random cases, two searches from different seeds, one twice as wide and neither with exchanges of atoms, gave main values within 0.05 eV in 25. For a vacancy and an interstitial in SiC they differed by 0.6 and 0.7 eV (19 and 66%). In 6 cases the energy at some charge differed by over 0.1 eV, so the other charges and the levels are less sure. On 67 bindings in 14 semiconductors, r²SCAN in VASP differed by 0.024 eV (2%) on average, and at most by 0.18 eV (43%), for Cu in InP. That leaves out five in which VASP ended in another spin state, and those in which it gave no value. In 58 tests of r²SCAN, PBEsol and RPBE on small cells, these settings gave forces within 0.5% of those at 600 eV with the default cores.", "charge": {"at_the_core": 0, "in_the_perfect_crystal": 0}, "binding_energy_eV": {"r²SCAN": 2.56, "HSE06": 2.59, "dielectric-dependent r²SCAN hybrid": 2.68}, "agreement": "All find attraction. They span 0.12 eV, or 5% of their mean size.", "by_charge": {"+2": {"r²SCAN at the core": "not calculated", "r²SCAN in the perfect crystal": "4 N at 1.73 Å, 2.0 μB"}, "+1": {"r²SCAN at the core": "4 N at 1.76–1.85 Å, 3.0 μB, but not stable while the clean core is neutral, so the core itself may hold these carriers", "r²SCAN in the perfect crystal": "4 N at 1.77–1.78 Å, 3.0 μB"}, "0": {"r²SCAN at the core": "4 N at 1.81–1.95 Å, 4.0 μB", "r²SCAN in the perfect crystal": "4 N at 1.81 Å, 4.0 μB", "binding_eV": {"r²SCAN": 2.56, "HSE06": 2.59}}, "−1": {"r²SCAN at the core": "4 N at 1.86–1.91 Å, 5.0 μB", "r²SCAN in the perfect crystal": "4 N at 1.85 Å, 5.0 μB", "binding_eV": {"r²SCAN": 1.88, "HSE06": 1.86}}, "−2": {"r²SCAN at the core": "not calculated", "r²SCAN in the perfect crystal": "leaves electrons in a band"}}, "charge_levels": {"about": "Transitions between the charges that count, in eV above the perfect crystal's valence edge, so with no shallow, hydrogen-like ones. HSE06 has only the charges that r²SCAN makes stable, or nearly so, in or near its gap, at the core or in the crystal. The core's are given only within the window in which the clean core stays neutral, as judged by the clean array's bands and by opening or forming a bond to trap two carriers, with like trials of one.", "r²SCAN": {"crystal's_gap": 5.0, "in_the_perfect_crystal": {"+2/+1": 0.39, "+1/0": 1.45, "0/−1": 2.61}, "window": [1.66, 3.68], "at_the_core": {"0/−1": 3.28}, "binding_eV_with_the_Fermi_level_at_the_window's_ends": [2.56, 1.88]}, "HSE06": {"crystal's_gap": 5.79, "in_the_perfect_crystal": {"+2/+1": 0.46, "+1/0": 1.57, "0/−1": 2.9}, "window": [1.71, 4.51], "at_the_core": {"0/−1": 3.63}, "binding_eV_with_the_Fermi_level_at_the_window's_ends": [2.59, 1.86]}}, "by_place": {"about": "r²SCAN's binding at each unlike place that it relaxed, with the charge 0 there and in the perfect crystal.", "columns": ["x from the core's middle (Å)", "y", "the clean site's volume (% over the crystal's)", "nearest atoms", "binding (eV)"], "rows": [[0.9, 2.2, 4.6, "4 N at 1.81–1.95 Å", 2.56], [1.8, 0.3, 1.1, "4 N at 1.78–1.87 Å", 2.23], [-0.6, 0.0, 11.2, "4 N + 1 B at 1.66–2.04 Å, with 2 μB, for 4 in the crystal", 1.8], [-2.6, 0.4, -1.1, "4 N at 1.80–1.86 Å", 1.6], [6.4, -6.0, 0.3, "4 N at 1.80–1.82 Å", 0.18, "between the dislocations"]]}, "structures_in_r²SCAN": {"about": "Of the main states. Atoms are given in Å from the guest, with z along the line, and at the core y normal to {111}. The crystal's nearest neighbours are 1.56 Å apart. A Löwdin charge depends on its basis, and suits only a comparison of the two places.", "clean_core": {"period_ang": 2.55, "in_5.11_ang_of_line": {"rings_of_3_4_5_or_7_atoms": {}, "atoms_without_their_four_usual_neighbours": {"B bonded to 3 N": 2, "N bonded to 3 B": 2}}, "shortest_and_longest_bonds_ang": {"B–N": [1.35, 1.72]}, "least_and_greatest_bond_angle_deg": [99, 122]}, "at_the_core": {"ang_from_the_core's_middle": 2.4, "clean_site's_Voronoi_volume_percent_over_the_crystal's": 4.6, "clean_site's_neighbours": {"N": 4}, "electron's_potential_energy_at_the_clean_site_over_the_far_atoms'_eV": -0.28, "nearest_atoms": "4 N at 1.81–1.95 Å", "ang_off_its_site": 0.4, "host_atoms_that_moved_over_0.3_bonds": 0, "Lowdin_charge_e": 1.38, "moment_added_to_the_cell_muB": 4.0, "guest's_Hirshfeld_moment_muB": 3.35, "atoms": ["Mn 0.00 0.00 0.00", "N 0.94 -0.45 1.49", "N 1.14 -0.53 -1.36", "N -1.64 -0.37 0.81", "N 0.11 1.89 0.43", "N -1.35 -0.34 -1.82", "B -2.24 0.23 -0.46", "B 0.27 0.12 -2.33", "B 0.98 -2.00 1.11", "B -0.65 2.30 -0.76", "B -1.55 -1.83 0.98", "N -0.40 -2.56 0.87", "B 2.38 0.13 1.38", "N 0.16 1.69 -2.19", "B 2.48 0.11 -1.23", "B 1.06 -2.05 -1.53", "B 1.60 2.26 0.29"]}, "in_the_perfect_crystal": {"nearest_atoms": "4 N at 1.81 Å", "ang_off_its_site": 0.01, "host_atoms_that_moved_over_0.3_bonds": 0, "Lowdin_charge_e": 1.35, "moment_added_to_the_cell_muB": 4.0, "guest's_Hirshfeld_moment_muB": 3.24, "relaxation_volume_from_the_cell's_pressure_ang3": 10.3, "atoms": ["Mn 0.00 0.00 0.00", "N 0.85 -0.65 -1.45", "N 0.90 -0.59 1.46", "N -1.71 -0.59 -0.04", "N -0.01 1.81 0.04", "B 0.01 -0.03 -2.59", "B 0.03 0.00 2.59", "B -0.75 2.13 -1.27", "B -2.26 0.00 1.27", "B 1.49 2.13 0.02", "B -1.52 -2.11 -0.02", "B 2.25 -0.03 -1.30", "B 0.78 -2.11 1.30", "B -2.28 -0.01 -1.30", "B -0.75 2.15 1.30", "B 2.28 -0.01 1.32", "B 0.77 -2.14 -1.32"]}}, "run_times": ["r²SCAN relaxation of the host alone in the dipole's cell, with a search for lower electronic states, in our DFT code (576 atoms): 15 s on one H100.", "a search of a defect's sites and shapes, with the learned potential PET-OMat, 2 runs (576 atoms): 518 to 586 s each on 16 vCPUs (AMD EPYC 9755).", "r²SCAN relaxation of the defect in the dipole's cell, with a search for lower electronic states, in our DFT code, 10 runs (576 atoms): 24 to 33 s each on one H100.", "relaxations with a learned potential, and not DFT, 10 runs (576 atoms): 6 to 13 s each on one shared H100.", "HSE06 single point of the defect in the dipole's cell, with a search for lower electronic states, in our DFT code, 3 runs (576 atoms): 44 to 57 s each on one H100.", "HSE06 single point of the host alone in the dipole's cell, with a search for lower electronic states, in our DFT code (576 atoms): 22 s on one H100.", "r²SCAN relaxation of carriers that the clean core traps, in the dipole's cell, with a search for lower electronic states, in our DFT code, 8 runs (576 atoms): 23 to 86 s each on one H100.", "r²SCAN relaxation of the host after the guest has left, in the dipole's cell, with a search for lower electronic states, in our DFT code (576 atoms): 23 s on one H100.", "HSE06 single point of carriers that the clean core traps, in the dipole's cell, with a search for lower electronic states, in our DFT code (576 atoms): 24 s on one H100.", "dielectric-dependent r²SCAN hybrid single point of the defect in the dipole's cell, with a search for lower electronic states, in our DFT code (576 atoms): 63 s on one H100.", "dielectric-dependent r²SCAN hybrid single point of the host alone in the dipole's cell, with a search for lower electronic states, in our DFT code (576 atoms): 36 s on one H100.", "r²SCAN relaxation of the host alone in the perfect supercell, with a search for lower electronic states, in our DFT code (576 atoms): 13 s on one H100.", "r²SCAN relaxation of the defect in the perfect supercell, with a search for lower electronic states, in our DFT code, 5 runs (576 atoms): 27 to 38 s each on one H100.", "HSE06 single point of the defect in the perfect supercell, with a search for lower electronic states, in our DFT code, 4 runs (576 atoms): 32 to 72 s each on one H100.", "HSE06 single point of the host alone in the perfect supercell, with a search for lower electronic states, in our DFT code (576 atoms): 31 s on one H100.", "dielectric-dependent r²SCAN hybrid single point of the defect in the perfect supercell, with a search for lower electronic states, in our DFT code (576 atoms): 95 s on one H100.", "dielectric-dependent r²SCAN hybrid single point of the host alone in the perfect supercell, with a search for lower electronic states, in our DFT code (576 atoms): 41 s on one H100."]}